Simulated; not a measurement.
{"subject": "ZnO with Sn on 2.08% of the Zn sites (8.8×10²⁰ cm⁻³)", "series": ["Dopants on 2.08% of the Zn sites of ZnO (8.8×10²⁰ cm⁻³)", "Sn on Zn in ZnO"], "host": {"name": "ZnO", "space_group": "P6_3mc", "conventional_vectors_ang": {"a": [3.235, 0.0, 0.0], "b": [-1.618, 2.802, 0.0], "c": [0.0, 0.0, 5.212]}, "about": "Its lattice was relaxed beforehand in our DFT code, with r²SCAN.", "conduction_edge_at": "Γ", "valence_edge_at": "Γ"}, "cell": {"about": "One neutral dopant in a periodic cell with the undoped lattice, so the dopants form an ordered array, all of them substitutional, with no pairs, clusters or compensating defects. It doesn't show whether so much can be dissolved, or how much of it would be active in a real sample. In particular, one neutral dopant can't form a negative DX centre by taking another's electron.", "formula": "Zn47O48Sn", "nearest_dopants_apart_ang": 10.4, "vectors_ang": [[0.0, 0.0, -10.423], [-9.706, -5.604, 0.0], [-9.706, 5.604, 0.0]]}, "structure": {"method": "r²SCAN in VASP 6.6.1 (our patched build), on a k-mesh of 3×3×3, through Γ, with our own optimiser. PBEsol first relaxed 6 starts with no symmetry in a cell of 72 atoms: the dopant on its site, with its neighbours moved out or in, with a bond broken in either of two ways, and shaken. r²SCAN then relaxed the lowest few there, each with the symmetry that it nearly had, and the best once more with no symmetry and a bond stretched. That search was repeated in a cell of 32 atoms, where free electrons cost more, and its best form, if new, was tried too. The lowest, and up to five others that might be lower at this concentration, were then relaxed in this cell. A form with less symmetry is taken only if it's lower by about 0.03 eV. In r²SCAN, a dopant whose valence differs from the replaced atom's began with a moment, and unless one is given lost it, or was lower without it. A hybrid's own relaxation, which wasn't run, might trap a carrier that this leaves free.", "known_error": "The search can miss a lower form for a dopant with two or more spare electrons. ", "site": "Zn site, beside 4 O", "point_group": "3m", "keeps_the_site's_symmetry": true, "dopant's_move_ang": 0.07, "bonds_ang": ["O 2.118", "O 2.118", "O 2.118", "O 2.177"], "the_replaced_atom's_bonds_ang": ["O 1.971", "O 1.971", "O 1.971", "O 1.978"], "atoms_near_the_dopant_ang": ["Sn 0.000 0.000 0.000", "O -1.708 -0.986 -0.774", "O 0.000 1.972 -0.774", "O 1.708 -0.986 -0.774", "O 0.000 0.000 2.177", "Zn -1.676 -0.968 2.621", "Zn 0.000 1.935 2.621", "Zn 1.676 -0.967 2.621", "Zn -3.288 0.003 -0.064", "Zn 1.641 -2.849 -0.064", "Zn -1.641 -2.849 -0.064", "Zn 1.647 2.846 -0.064", "Zn -1.647 2.846 -0.064", "Zn 3.288 0.003 -0.064", "O 0.000 0.000 -3.306", "Zn -1.642 -0.948 -2.773", "Zn 0.000 1.896 -2.773", "Zn 1.642 -0.948 -2.773", "O -3.240 -0.011 1.911", "O 1.629 -2.801 1.911", "O -1.629 -2.801 1.911", "O 1.611 2.811 1.911", "O -1.611 2.811 1.911", "O 3.240 -0.011 1.911", "O 0.000 -3.732 -0.689", "O 3.232 1.866 -0.689", "O -3.232 1.866 -0.689"]}, "lattice_strain": {"method": "r²SCAN in VASP 6.6.1 (our patched build): the doped cell's stress, less the undoped cell's and corrected for the plane waves' cutoff and the forces left on its atoms, over the host's stiffness. This is the strain that would free the cell, to first order, averaged over the dopant's orientations. It includes the free carriers' own effect. The bands below are at the undoped lattice, and the gap's further change is the undoped host's under this strain, in r²SCAN.", "known_error": "Against measured lattices, for 17 dopants in Si, Ge, diamond, GaAs, GaSb and two oxides, the median error in the strain over the dopants' density was 0.25 Å³, or 9%, with every sign right, which passed our check. In those oxides, Nb's in SrTiO₃ was 1% too large, and Sn's in In₂O₃ 37% too small. It has no layered host.", "mean_linear_strain_percent": 0.335, "by_axis_percent": {"across c": 0.231, "along c": 0.542}, "linear_strain_over_the_dopants'_density_ang3": 3.8, "gap's_further_change_eV": -0.019}, "bands": {"method": "Each method is a self-consistent run in VASP 6.6.1 (our patched build) on the structure above, with a Gaussian smearing of 0.08 eV and no spin–orbit coupling. Our own script unfolds its orbitals by projecting them on the host's Bloch states. A doped cell's band edge is where most of the weight of the host's edge state has gone, so the dopant's own states may lie in the gap beyond it. Where the dopant splits degenerate states, an edge or valley is the mean of those that fold onto one k-point of the cell. Changes are from the same cell with no dopant, and an edge's own shift is against the mean potential at the cores of the host's atoms beyond the dopant's neighbours. A share on an atom is that of the weight within all the atoms' spheres. Carriers count as free where over half of their orbital (or 35%, if that gives a whole number of them) lies on the host's few states nearest the edge, or nearly all on its nearest dozen, and the edge itself holds some. Two filled orbitals that share one such state evenly count as one. The plane waves reach 430 eV, with the PAW files O_GW, Sn_d and Zn_GW. Levels are from the doped cell's valence edge, and their ranges are over the k-points that were run. The dopant's own are the states with over a quarter of their weight on it, within the energies that were looked at. For these levels, an edge that isn't well defined is taken as the undoped cell's, aligned by the potential at the cores, or, in a cell with no free carriers or partly filled band, as its lowest empty level, if that is higher.", "known_error": "Which of a dopant's carriers are bound, and its own levels, weren't checked against measurements, and one dopant in a cell can't be a mixture of charge states. Mo on 6.25% of In₂O₃'s In sites has no free electrons here in HSE06, though measured Mo-doped films have 2 to 5×10²⁰ cm⁻³. In our tests on F in ZnO and Al in Si, a cutoff of 620 eV with finer grids moved the meta-GGAs' change of gap, Fermi level and mass by at most 1%. For Al in 54 atoms of Si, a finer k-mesh moved HSE06's by 3%, 1% and under 1%. The array's shape matters. For 147 dopants in two shapes of cell, scaled to one concentration, r²SCAN's change of gap differed by a median of 0.012 eV (28% of it), and for one in ten by over 0.04 eV, or more than its own size.", "HSE06, a screened hybrid": {"k_mesh": "2×2×2, shifted off Γ", "spin": "It was run without spin.", "outcome": "It gives no free carriers.", "undoped_gap_eV": 2.513, "conduction_edge": {"note": "It isn't well defined, since the dopant spreads its weight over levels that lie well apart.", "split_between": [{"shift_eV": -0.635, "weight_percent": 72}, {"shift_eV": 0.959, "weight_percent": 27}]}, "valence_edge": {"shift_eV": -0.02, "weight_kept_percent": 96, "on_the_dopant_percent": 0.1}, "gap_between_the_cell's_filled_and_empty_bands_at_the_k_points_run_eV": 1.023, "impurity_bands_in_the_gap": [{"range_at_its_few_k_points_eV": [1.9, 2.47], "on_the_dopant_percent": 25, "on_its_neighbours_percent": 41, "can_hold_electrons": 2}], "energies_looked_at_eV": [-1.2, 7.0], "notes": ["Its k-mesh is too coarse to give a wide band's mean level or filling, and may part one such band into several entries."]}, "r²SCAN, a meta-GGA": {"k_mesh": "3×3×3, through Γ", "spin": "It was run without spin.", "outcome": "It gives no free carriers.", "undoped_gap_eV": 1.232, "conduction_edge": {"note": "It isn't well defined, since the dopant spreads its weight over levels that lie well apart.", "split_between": [{"shift_eV": -0.339, "weight_percent": 83}, {"shift_eV": 1.135, "weight_percent": 16}]}, "valence_edge": {"shift_eV": -0.012, "weight_kept_percent": 95, "on_the_dopant_percent": 0.0}, "gap_between_the_cell's_filled_and_empty_bands_at_the_k_points_run_eV": 0.614, "impurity_bands_in_the_gap": [{"range_eV": [0.91, 1.7], "filled_percent": 100, "on_the_dopant_percent": 20, "on_its_neighbours_percent": 37, "can_hold_electrons": 2}], "energies_looked_at_eV": [-1.1, 5.8]}, "TASK, a meta-GGA made for band gaps": {"k_mesh": "3×3×3, through Γ", "spin": "It was run without spin.", "outcome": "It gives no free carriers.", "undoped_gap_eV": 2.066, "conduction_edge": {"note": "It isn't well defined, since the dopant spreads its weight over levels that lie well apart.", "split_between": [{"shift_eV": -0.529, "weight_percent": 71}, {"shift_eV": 0.867, "weight_percent": 28}]}, "valence_edge": {"shift_eV": -0.011, "weight_kept_percent": 96, "on_the_dopant_percent": 0.1}, "gap_between_the_cell's_filled_and_empty_bands_at_the_k_points_run_eV": 0.84, "impurity_bands_in_the_gap": [{"mean_eV": 1.99, "range_eV": [1.55, 2.1], "filled_percent": 100, "on_the_dopant_percent": 23, "on_its_neighbours_percent": 44, "can_hold_electrons": 2}], "energies_looked_at_eV": [-1.2, 6.4]}, "LAK, a meta-GGA made for gaps and bonding": {"k_mesh": "3×3×3, through Γ", "spin": "It was run without spin.", "outcome": "It gives no free carriers.", "undoped_gap_eV": 1.462, "conduction_edge": {"note": "It isn't well defined, since the dopant spreads its weight over levels that lie well apart.", "split_between": [{"shift_eV": -0.357, "weight_percent": 82}, {"shift_eV": 1.096, "weight_percent": 17}]}, "valence_edge": {"shift_eV": -0.013, "weight_kept_percent": 95, "on_the_dopant_percent": 0.0}, "gap_between_the_cell's_filled_and_empty_bands_at_the_k_points_run_eV": 0.658, "impurity_bands_in_the_gap": [{"range_eV": [1.12, 1.86], "filled_percent": 100, "on_the_dopant_percent": 22, "on_its_neighbours_percent": 37, "can_hold_electrons": 2}], "energies_looked_at_eV": [-1.1, 6.0]}}, "run_times": ["PBEsol relaxation of a doped cell in VASP, 12 runs (32 to 72 atoms): 109 to 1,032 s each on 8 vCPUs (AMD EPYC, Intel Xeon).", "r²SCAN relaxation of a doped cell in VASP, 9 runs (32 to 96 atoms): 1,257 to 5,511 s each on 32 vCPUs (AMD EPYC, Intel Xeon).", "r²SCAN relaxation of a doped cell in VASP, 4 runs (32 atoms): 1,389 to 3,839 s each on 16 vCPUs (AMD EPYC, Intel Xeon).", "r²SCAN bands of the doped cell in VASP (96 atoms): 1,000 s on 32 vCPUs (AMD EPYC).", "r²SCAN bands of the undoped cell in VASP (96 atoms): 672 s on 32 vCPUs (AMD EPYC).", "r²SCAN bands of the undoped cell with carriers in a uniform background in VASP (96 atoms): 1,042 s on 32 vCPUs (AMD EPYC).", "TASK bands of the doped cell in VASP (96 atoms): 917 s on 32 vCPUs (Intel Xeon).", "TASK bands of the undoped cell in VASP (96 atoms): 1,101 s on 32 vCPUs (AMD EPYC).", "TASK bands of the undoped cell with carriers in a uniform background in VASP (96 atoms): 1,114 s on 32 vCPUs (AMD EPYC).", "LAK bands of the doped cell in VASP (96 atoms): 1,054 s on 32 vCPUs (AMD EPYC).", "LAK bands of the undoped cell in VASP (96 atoms): 741 s on 32 vCPUs (AMD EPYC).", "LAK bands of the undoped cell with carriers in a uniform background in VASP (96 atoms): 1,429 s on 32 vCPUs (AMD EPYC).", "HSE06 bands of the doped cell in VASP (96 atoms): 9,910 s on 32 vCPUs (AMD EPYC).", "HSE06 bands of the undoped cell in VASP (96 atoms): 9,246 s on 32 vCPUs (AMD EPYC).", "HSE06 bands of the undoped cell with carriers in a uniform background in VASP (96 atoms): 7,851 s on 32 vCPUs (AMD EPYC).", "r²SCAN stress of the doped cell in VASP (96 atoms): 1,447 s on 32 vCPUs (AMD EPYC).", "r²SCAN stress of the undoped cell in VASP (96 atoms): 1,824 s on 32 vCPUs (AMD EPYC)."]}